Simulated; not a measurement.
{"formula": "Sr8Ga3N8", "space_group": "C2/m", "property": "magnetic moments under pressure", "method": {"name": "r²SCAN, from cells of slightly less and more volume with the shape and atoms relaxed, at 0 K", "program": "dft", "known_error": "In our tests of r²SCAN on three strongly magnetic metals, the net moment's fall with pressure was within 12% of the measured one in two of them, but three times too small in YFe₂, and in 29 crystals whose d ln m/d ln V was 1 or more, another meta-GGA found no magnetic order in half, and typically differed by a factor of two in the rest."}, "notes": ["The remaining notes are on the crystal's structure and ground state.", "r²SCAN can give a metal moments that are too large, or that the real one lacks, and can choose the wrong order."], "caution": "The crystal's structure or ground state is in some doubt; see the notes after the results.", "values": {"log_moment_slope_with_log_volume": null, "hydrostatic_bulk_modulus_GPa": 57.3}, "structure": {"cell": {"a": 18.931, "b": 5.345, "c": 7.645, "beta": 106.79}, "sites": [["Sr", "4i", 0.097, 0, 0.4504], ["Sr", "4i", 0.1748, 0, 0.9849], ["Sr", "4i", 0.3045, 0, 0.6876], ["Sr", "4i", 0.4646, 0, 0.2459], ["Ga", "2a", 0, 0, 0], ["Ga", "4i", 0.3108, 0, 0.2975], ["N", "4i", 0.027, 0, 0.7921], ["N", "4i", 0.2146, 0, 0.3347], ["N", "4i", 0.3205, 0, 0.0586], ["N", "4i", 0.3976, 0, 0.5015]], "relaxed_in": "r²SCAN", "starting_structure": "a calculated one from the Alexandria database"}, "ground_state": {"method": "r²SCAN", "program": "dft", "energy_above_hull_meV_per_atom": 40, "magnetic_order": "ferromagnetic", "kind_of_order_is_decided_in_this_method": false}, "notes_on_the_results": {"notes": ["With 2% less and more volume (steps of 0.02 in ln V), and the shape and atoms relaxed, in the same magnetic order, the pressure changes by +1.22 and −1.07 GPa, which is a bulk modulus of 57.3 GPa. Each 1% of volume changes a by 0.41%, b by 0.16% and c by 0.49%, and the angles too.", "The moments are too weak for a slope, at 0.044 μB per atom. From the squeezed cell to the stretched one, the integral of the spin density's size is 0.045, 0.044 and 0.043 μB per atom.", "The remaining notes are on the crystal's structure and ground state.", "The magnetic order is undecided, since no order with opposed spins was tried."]}, "run_times": {"this_property": ["r²SCAN relaxation in a fixed cell, 9 runs (19 atoms, 240 k-points, spin-polarised): from 52 s (3 steps) to 1.8 min (5 steps) on 16 vCPUs (Intel Xeon), summing to 13 min."]}}